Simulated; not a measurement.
{"material": "amorphous Ga₅₀Ge₃₀W₂₀ oxide", "nominal_atomic_percent": {"Ga": 16.95, "Ge": 10.17, "O": 66.1, "W": 6.78}, "how_its_cells_were_made": "The learned potential PET-MAD-S 1.6 cooled 6 melts of about 100 atoms (starting temperature 3300 to 3900 K) at 73 to 86 K/ps, with its pressure corrected to DFT's, to 45% of their starting temperature, and then to 300 K in a few ps. VASP, in r²SCAN+rVV10 without spin, then relaxed each glass's atoms and volume at 0 K. Springs kept the hot anions from pairing. So fast a quench leaves more disorder than a real glass has, and the composition may really crystallise or unmix.", "cells": 6, "density": {"method": "The volume that VASP's r²SCAN+rVV10 gave after the learned potential's quench.", "known_error": "It was 4% from the measured density (root mean square) in 45 oxide glasses and dense films.", "g_per_cm3": 4.86}, "thermal_conductivity": {"method": "Calculated by the harmonic theory of Allen and Feldman, in r²SCAN+rVV10 without spin, by our plane-wave PAW DFT code. That relaxed each cell's atoms again at its volume, to 0.003 eV/Å, and found its force constants by perturbation theory, at 500 eV and Γ. They were interpolated to 4×4×4 wavevectors, with the long-ranged forces of the Born charges. A mode's diffusivity sums its couplings to the others by the heat flux, and we gave that sum's delta function a Gaussian's standard deviation of 1 to 1.1 meV, which is four spacings of the lower half of the modes. The modes have Bose–Einstein statistics, and the structure is frozen at every temperature. Anharmonicity, the long free paths of sound waves, any electrons' heat and a film's interfaces are left out.", "known_error": "It usually reads low, and it failed its check on films. For about 55 bulk oxide glasses at room temperature, it gave a median 0.8 of the measured value, and 0.65 to 1.1 for eight in ten. About a quarter of those were measured as diffusivities, which we multiplied by our own heat capacities. For 19 oxide and nitride films the median was 0.8 too, but that range was 0.5 to 1.6, and it predicted the changes between one laboratory's films no better than assuming none. In–Zn and In–Ga–Zn oxides read 0.45 to 0.75, and no oxide of Hf or Zr could be checked. Other temperatures are nearly unchecked, and the cold values can be much lower still, as Si₃N₄'s was at 100 K.", "numerical_tests": "In tests on three to fourteen oxide cells each, other k-points, a higher cutoff or HSE06 moved the value at 300 K by under 2%. Twice the atoms moved Al₂O₃'s by 2%, and SiO₂'s by −1 ± 8%. VASP's force constants, with our own sum, agreed within 3% in two cells.", "cautions": ["Some of these results are doubtful; see the notes after them."], "at_300_k_w_per_m_k": 0.572, "its_standard_error_over_the_cells": 0.02, "by_cell_at_300_k_w_per_m_k": {"1": 0.588, "2": 0.624, "3": 0.554, "4": 0.621, "5": 0.516, "6": 0.526}, "thermal_diffusivity_at_300_k_mm2_per_s": 0.276, "by_temperature_w_per_m_k": {"100 K": 0.34, "150 K": 0.437, "200 K": 0.498, "250 K": 0.541, "300 K": 0.572, "400 K": 0.613, "500 K": 0.637, "600 K": 0.652}, "notes_on_the_results": {"cautions": ["In cell 5, some interpolated modes away from Γ are imaginary, and are left out."]}}, "minimum_thermal_conductivity": {"method": "Cahill and Pohl's formula, for comparison, with the speeds of sound from Voigt's averages of VASP's r²SCAN+rVV10 elastic constants. For those a learned potential proposed how the ions follow a strain.", "known_error": "For about 75 oxides and nitrides, the value at 300 K was a median 1.0 times the measured one, and 0.7 to 1.6 for eight in ten. Such cells' Young's moduli average about a fifth under the measured ones, so the speeds are probably a tenth low.", "longitudinal_and_transverse_speeds_km_per_s": [4.01, 2.23], "at_300_k_w_per_m_k": 0.74, "at_high_temperature_w_per_m_k": 0.8}, "thermodynamics": {"method": "Our harmonic sums over the same r²SCAN+rVV10 modes of our DFT code, at constant volume.", "known_error": "They weren't checked against measurements. They leave out anharmonicity, expansion, the glass transition and the configurational entropy.", "heat_capacity_j_per_g_k": {"100 K": 0.189, "150 K": 0.273, "200 K": 0.337, "250 K": 0.387, "300 K": 0.426, "400 K": 0.479, "500 K": 0.511, "600 K": 0.532}, "vibrational_entropy_at_300_k_j_per_k_and_mole_of_atoms": 20.0, "zero_point_energy_mev_per_atom": 74.9}, "vibrations": {"method": "Our sums over the same harmonic r²SCAN+rVV10 modes and Allen–Feldman diffusivities of our DFT code, with the cells pooled. A participation ratio is 1 where all atoms share a mode's energy equally.", "known_error": "They weren't checked against measurements. In four cells of various glasses, VASP's wavenumbers agreed within about 5 cm⁻¹ (root mean square). So small a cell describes the lowest band poorly, and overstates a localised mode's participation ratio.", "columns": ["per cent of the modes", "their mean diffusivity in mm²/s", "per cent of the conductivity at 300 K", "their mean participation ratio at Γ", "per cent of the infrared intensity at Γ, by the Born charges of every cell"], "by_wavenumber_per_cm": {"0 to 100": [10.7, 0.506, 26.9, 0.3, 0.7], "100 to 200": [18.2, 0.352, 30.7, 0.41, 3.8], "200 to 300": [17.1, 0.282, 21.6, 0.41, 8.7], "300 to 400": [12.8, 0.179, 9.3, 0.33, 8.2], "400 to 500": [8.5, 0.105, 3.1, 0.17, 8.6], "500 to 600": [8.5, 0.106, 2.7, 0.14, 13.0], "600 to 700": [5.1, 0.129, 1.6, 0.09, 13.6], "700 to 800": [5.6, 0.126, 1.3, 0.11, 16.6], "800 to 900": [7.5, 0.188, 2.1, 0.15, 19.5], "900 to 1000": [4.7, 0.138, 0.8, 0.1, 6.3], "1000 to 1100": [1.4, 0.02, 0.0, 0.03, 0.9]}}, "dielectric_response": {"method": "Perturbation theory in r²SCAN+rVV10 by our DFT code, on a shifted 2×2×2 mesh, with the ions' part from the harmonic modes at Γ. One soft mode can dominate that part in a cell, so these are medians over every cell.", "known_error": "These weren't themselves checked against measurements. In 356 oxide cells both constants were a median 2% above those of a method in VASP, whose static constant erred by about 25% against measured oxides. That one was 1.6 to 1.8 times too high for five of nine films with much La or Zr, and only 0.4 to 0.6 of the four highest measured constants, those of Nb₂O₅, SrTa₂O₆, LaLuO₃ and a bismuth borate.", "electronic_dielectric_constant": 3.21, "static_dielectric_constant": 9.48, "mean_born_charges_e": {"Ga": 3.13, "Ge": 3.38, "O": -1.83, "W": 4.88}}, "run_times": ["r²SCAN+rVV10 relaxation, perturbation theory with a field and Allen–Feldman sums in our DFT code, 6 runs (98 to 103 atoms): 528 to 815 s each on 16 vCPUs (AMD EPYC)."]}